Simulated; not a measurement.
{"formula": "Ga2TeS2", "space_group": "Cc", "property": "point defect", "of": {"defect": "Ga vacancy", "site": ["Ga", "4a", 0, 0.0707, 0]}, "method": {"name": "HSE06 supercell at one k-point, with the atoms held where r²SCAN+rVV10 left them after a search in PBEsol, and corrected for its size", "program": "VASP 6.6.1, with our DFT code for the band gap and the permittivities, and pydefect 0.10.1 for the correction"}, "notes": ["Charges from +1 to −3 were calculated, in a supercell of 50 atoms whose images lie 10.5 Å apart. There, at one mean-value k-point, away from Γ, VASP relaxed 40 defect structures with PBEsol, and then, with r²SCAN+rVV10, the best at each charge that the defect held. A relaxation stops, often at its first step in the second functional, once it is predicted to gain under 4 meV more in the first or 8 meV in the second, and that gain is counted. One that runs out of steps may have up to 50 meV left. The size correction (after Kumagai and Oba) uses a static permittivity of 9.4 to 14.1 by axis. Of two sites it is on the one that is lowest at a charge of −3, by 0.07 eV in PBEsol. Its other charges were started only there, and on another site its levels may differ.", "At a charge of −1 or above, the vacancy's holes can bond the anions around it in many ways. So further starting structures brought those anions together, or moved one towards the empty site. The most promising new structures, if any, were also relaxed in r²SCAN+rVV10, and count where it finds them clearly lower. A still lower one isn't ruled out.", "The remaining notes are on the crystal's structure and ground state.", "The gap in r²SCAN+rVV10 is typically 20 to 30% too narrow, by our tests.", "With spin–orbit coupling a gap in r²SCAN+rVV10 is usually too narrow, so it needn't be nearer the real one than the gap without."], "caution": "Some of these results are doubtful; see the notes after them.", "structure": {"cell": {"a": 11.956, "b": 6.483, "c": 7.385, "beta": 119.77}, "sites": [["Ga", "4a", 0, 0.0707, 0], ["Ga", "4a", 0.1481, 0.4065, 0.4809], ["Te", "4a", 0.3529, 0.3598, 0.0979], ["S", "4a", 0.0313, 0.4126, 0.1149], ["S", "4a", 0.1877, 0.0886, 0.6061]], "relaxed_in": "r²SCAN+rVV10", "starting_structure": "a calculated one from the Open Quantum Materials Database"}, "values": {"host_band_gap_eV": 2.53, "stable_charges": [1, 0, -1, -2, -3], "further_charges_may_be_stable": true, "transition_levels": [{"charges": "+1/0", "above_valence_band_eV": 0.65, "below_conduction_band_eV": 1.88}, {"charges": "0/-1", "above_valence_band_eV": 0.98, "below_conduction_band_eV": 1.55}, {"charges": "-1/-2", "above_valence_band_eV": 1.66, "below_conduction_band_eV": 0.87}, {"charges": "-2/-3", "above_valence_band_eV": 1.92, "below_conduction_band_eV": 0.61}]}, "ground_state": {"method": "r²SCAN+rVV10", "program": "our DFT code", "energy_above_hull_meV_per_atom": 58, "magnetic_order": "none"}, "notes_on_the_results": {"notes": ["VASP then ran HSE06 on six of the defect's structures and on the perfect cell, with the atoms held. Those are the states that were stable in r²SCAN or might become so, and the hybrid hasn't tested any other charge. The valence-band top is the perfect cell's highest level, moved by r²SCAN's step from its k-point to the true top, and the gap of 2.5 eV is HSE06's by our DFT code. These values leave out spin–orbit coupling, which narrows the ground state's gap by 0.11 eV.", "A hybrid can put a charge's structures and spins in another order than r²SCAN+rVV10 does, and tends to favour bonds between anions. So any other one that r²SCAN+rVV10 had relaxed was to be repeated too, if by r²SCAN+rVV10's differences of energy it would come within 0.2 eV of being stable in HSE06, or within 0.8 eV where it has more such bonds than r²SCAN+rVV10's choice. That added one run, at a charge of +1, but that changes none of the stable states.", "As the Fermi level rises through the gap, the defect's charge goes from +1 to 0, then −1, then −2, then −3. (+1/0) lies 0.65 eV above the valence-band top and 1.88 eV below the conduction-band bottom. (0/−1) lies 0.98 eV above the valence-band top and 1.55 eV below the conduction-band bottom. (−1/−2) lies 1.66 eV above the valence-band top and 0.87 eV below the conduction-band bottom. (−2/−3) lies 1.92 eV above the valence-band top and 0.61 eV below the conduction-band bottom.", "At a charge of −3, its 2 nearest S (at first 2.23 to 2.34 Å away) move by under 0.05 Å on average, and its 2 nearest Te (at first 2.60 to 2.63 Å away) move about 0.25 Å inwards. At a charge of −2, with one unpaired electron and 67% of the atoms' spin on one Te and one S, its 2 nearest S (at first 2.23 to 2.34 Å away) move by up to 0.1 Å outwards and 0.4 Å inwards, and its 2 nearest Te (at first 2.60 to 2.63 Å away) move about 0.35 Å inwards. At a charge of −1, one S atom nearby moves 1.0 Å towards the site, and then has 1 Ga at 2.26 Å and 1 Te at 2.55 Å. At a charge of 0, with one unpaired electron and 62% of the atoms' spin on one Te, one S atom nearby moves 1.5 Å towards the site, and then has 1 Ga at 2.35 Å and 1 Te at 2.48 Å. At a charge of +1, one S atom nearby moves 1.9 Å, into the empty site, and then has 2 Te at 2.51 to 2.55 Å and 1 Ga at 2.65 Å.", "No charge more positive than +1 was calculated, though one was stable low in the gap for most such vacancies that we took further, so a level may be missing. At a charge of +1 it has in effect become S on Ga's site beside a vacancy of S. No barrier to that change was calculated, so a plain vacancy may persist, with other levels. Only the nearest neighbours are listed, so longer bonds may be left out.", "HSE06 often makes so wide a gap too narrow, by a few tenths of an eV or, in the widest, by over 2 eV, so levels may lie further from one edge or both than is given, and one just inside the true gap may be missed.", "The remaining notes are on the crystal's structure and ground state.", "The crystal lies 58 meV per atom above another structure of this formula, one from the Materials Project in space group I4_1md."], "on_the_method": {"known_error": "This sort of defect wasn't checked systematically, but donors' levels deeper than 0.1 eV were 0.3 eV from measured ones on average, and anion vacancies' 0.5 eV."}}, "run_times": {"this_property": ["Our DFT code, r²SCAN single point, 2 runs (10 atoms): 8 s (36 k-points) and 23 s (180 k-points) on 4 vCPUs (AMD EPYC).", "Our DFT code, r²SCAN single point with band energies (10 atoms, 36 k-points, bands at 90 k-points): 10 s on 16 vCPUs (AMD EPYC).", "Our DFT code, r²SCAN single point with band energies, 3 runs (10 atoms): from 8 s (36 k-points, bands at 5 k-points) to 23 s (100 k-points, bands at 4 k-points) on 4 vCPUs, summing to 42 s.", "Our DFT code, HSE06 single point with band energies (10 atoms, 36 k-points, bands at 1 k-point): 84 s on 16 vCPUs (Intel Xeon).", "Our DFT code, r²SCAN DFPT Γ-point phonons, permittivity and Born charges with their ground state (10 atoms, 60 k-points, further k-points of its own for the field's response): 44 s on 16 vCPUs (AMD EPYC).", "pydefect, finite-size charge corrections, 53 runs: 1 to 5 s each on 4 vCPUs, summing to 2.1 min.", "Its runs, timed or not, include those on the perfect crystal, and the semilocal search for the defect's structures."]}}